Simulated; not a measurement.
{"fragment": "cyclo[C(CH3)(SiI3)CHCHCHCH]", "formula": "SiC6H7I3", "face": "ZrSi₂(021)", "about": "Part of a network of reactions for the thermal atomic layer deposition of ZrSi2 on itself. The slab was cut from the crystal at rev-vdW-DF2's lattice (a = 3.698, b = 14.789, c = 3.674 Å), and is 8.9 Å thick, with its lowest 56% of atoms held and Si outermost. In rev-vdW-DF2 it had the lowest surface energy, by only 2.8%, of 36 endings of 9 low-index faces that aren't polar, each in its smallest cell, at chemical potentials midway between those of the film's equilibria with its two neighbouring solids. In rev-vdW-DF2's tests of this slab with Cl, CO and an adatom, a finer k-mesh than the energies' moved an energy of adsorption by up to 0.02 eV (1.3%), a wider cell (where the site was the same) by 0.03 eV (2.3%), and more held layers by 0.10 eV (7.1%), where the percentages are of those energies' mean size. By rev-vdW-DF2's static energies this ending would take up more Si even at the film's Si-poor limit, so a lone fragment here binds to a face that would probably be partly covered.", "method": "Plane-wave PAW DFT. rev-vdW-DF2 made the structures and vibrations, from starts that learned potentials proposed, and r²SCAN+rVV10, optB88-vdW and RPBE are single points on those structures. optB88-vdW is close kin to rev-vdW-DF2, so their agreement shows little, and RPBE has no dispersion, so it binds large fragments too weakly. A star marks what is adsorbed. Each fragment is alone in its cell on a clean face, where a film that grows is crowded and rough. Energies are electronic, with no zero-point energy unless they say so. The slab is Zr30Si60, with its lowest 50 atoms held, in a cell of 1.53 nm² by 27.5 Å, with a dipole correction. Its k-mesh is 2×2 shifted for structures and 2×2 shifted for energies, which are extrapolated from a Gaussian smearing of 0.2 eV. Each energy had a search for lower electronic states. rev-vdW-DF2's also tested for a magnet, and the other methods have spin only where it found one. Free molecules and solids were relaxed in rev-vdW-DF2 too, in cells and meshes of their own, and each method has one cutoff for them and the slab. Atoms count as bonded within 1.22 times the sum of their covalent radii plus 0.1 Å, and hollows of different stacking aren't told apart. Wavenumbers are with the slab held still, so by the reduced mass the stretch of a bond to one of its atoms is too low, by up to about half where that atom is much the lighter.", "search": "The learned potential PET-MAD relaxed 112 starts, which were made by bringing the free molecule down onto the face, so a form that lies behind a barrier isn't among them. It then tried 96 changes to the lowest. Another learned potential relaxed 144 more starts. DFT relaxed 4 of the proposed structures.", "known_errors": ["Against 9 binding energies of H, O and small molecules on Ru, Rh and Ir, derived from measurements, the mean absolute error was 0.33 eV (29% of the mean size) in rev-vdW-DF2, 0.49 (43%) in r²SCAN+rVV10, 0.33 (29%) in optB88-vdW and 0.29 (25%) in RPBE. In rev-vdW-DF2, all of them were too strong. RPBE's error is mostly that of NH₃ and two alkanes, which it binds too weakly or not at all. In rev-vdW-DF2, 7 differences between them of over 0.2 eV (0.61 on average) were 25% off, and 100% had the right sign. So rev-vdW-DF2 missed our pass mark (0.2 eV and 25%, with differences under 50% off and 85% right in sign). Trends between faces are barely tested. No measured case had a halogen, a precursor or a large ligand, or was on Mo or a compound.", "A random 75 early fragments were searched again, about three times as hard and from another seed. In rev-vdW-DF2 that found a state over 0.1 eV lower (3% of a mean formation energy) in 6 of them, by at most 0.8 eV. The larger ones among them had had about 50 to 65 starts on PET-MAD, where later ones have 112."], "adsorption_energy_eV": {"reaction": "cyclo[C(CH3)(SiI3)CHCHCHCH](g) → cyclo[C(CH3)(SiI3)CHCHCHCH]*", "rev-vdW-DF2": -1.27, "r²SCAN+rVV10": -1.4, "optB88-vdW": -1.31, "RPBE": 0.52, "range": "1.92 eV, 171% of their mean size (0.13 eV without RPBE)", "signs": "differ, but only by RPBE's"}, "formation_energy_eV": {"reaction": "6 CH4(g) + SiH4(g) + 3 HI(g) → cyclo[C(CH3)(SiI3)CHCHCHCH]* + 12 H2(g)", "rev-vdW-DF2": 3.12, "r²SCAN+rVV10": 3.77, "optB88-vdW": 2.97, "RPBE": 6.25, "range": "3.28 eV, 81% of their mean size (0.80 eV without RPBE)", "signs": "agree"}, "desorption": {"about": "Whole, by detailed balance with an ideal gas, assuming that every collision sticks with no barrier, on 15 sites a nm². It may react sooner. The adsorbate's atoms vibrate harmonically on a rigid slab, with imaginary modes and those under 50 cm⁻¹ raised to that, which understates the entropy of what is loosely bound.", "°C": [200, 300, 400], "rev-vdW-DF2_zero_point_change_on_adsorbing_eV": -0.01, "free_energy_of_adsorption_at_10_Pa_eV": {"rev-vdW-DF2": [0.3, 0.62, 0.94], "r²SCAN+rVV10": [0.16, 0.49, 0.81], "optB88-vdW": [0.25, 0.58, 0.9]}, "log10_rate_constant_per_s": {"rev-vdW-DF2": [6.7, 9.0, 10.6], "r²SCAN+rVV10": [5.3, 7.8, 9.5], "optB88-vdW": [6.2, 8.6, 10.2], "range": [1.4, 1.2, 1.1]}, "unbound_at_this_structure_or_too_weakly_bound_for_a_rate_in": ["RPBE"]}, "in_rev-vdW-DF2": {"bonded": "C to 1 Si (×2)", "bonds_to_the_slab_Å": {"C14–Si(s)": [2.0], "C16–Si(s)": [1.99]}, "own_bonds_Å": {"C1–C5": 1.53, "C5–Si6": 1.92, "Si6–I7": 2.46, "Si6–I8": 2.53, "Si6–I9": 2.46, "C5–C10": 1.5, "C10–C12": 1.34, "C12–C14": 1.49, "C5–C16": 1.57, "C14–C16": 1.57}, "bader_charge_e": -1.15, "bader_charges_e": {"C1": -0.02, "C5": -0.58, "Si6": 1.82, "I7": -0.45, "I8": -0.39, "I9": -0.44, "C10": -0.05, "C12": -0.04, "C14": -0.53, "C16": -0.56}, "work_function_eV": {"clean": 4.93, "with_it": 4.49}, "largest_move_of_a_slab_atom_Å": 0.22, "wavenumbers_cm-1": "14 16 23 40 47 54 72 80 98 110 159 185 207 231 266 348 350 379 402 416 462 575 614 706 757 765 813 854 916 933 989 1014 1041 1069 1097 1112 1140 1204 1250 1295 1319 1404 1441 1583 2736 2857 2868 2952 2997 3074 3095", "poses_and_their_eV_above_it_on_the_structures_mesh": [["C to 1 Si (×2)", 0.0], ["C to 1 Si (×2)", 0.02], ["C to 1 Zr; H to 1 Zr; C to 1 Si", 0.38]], "structure_Å": "C1 0.00 0.00 1.95; H2 0.07 0.89 1.28; H3 0.67 0.24 2.79; H4 0.40 -0.90 1.45; C5 -1.46 -0.14 2.38; Si6 -1.60 -1.57 3.66; I7 -0.04 -1.31 5.56; I8 -1.03 -3.68 2.38; I9 -3.91 -1.76 4.47; C10 -2.00 1.16 2.91; H11 -1.47 1.73 3.68; C12 -3.13 1.54 2.30; H13 -3.68 2.46 2.53; C14 -3.61 0.55 1.30; H15 -4.55 0.08 1.67; C16 -2.48 -0.54 1.26; H17 -2.98 -1.50 1.52; Si(s) -4.25 1.21 -0.48; Si(s) -1.72 -1.06 -0.50"}, "run_times": ["a search for a fragment's poses with the learned potential PET-MAD (107 atoms): 867 s on 16 vCPUs (Intel Xeon).", "relaxations with a learned potential, and not DFT (107 atoms): 27 s on one shared H100.", "rev-vdW-DF2 relaxation of a slab, 5 runs (90 to 107 atoms): 52 to 643 s each on 16 vCPUs (AMD EPYC, Intel Xeon).", "rev-vdW-DF2 single point on a slab, with a search for lower electronic states, 3 runs (90 to 107 atoms): 38 to 376 s each on 16 vCPUs (AMD EPYC, Intel Xeon).", "r²SCAN+rVV10 single point on a slab, with a search for lower electronic states, 2 runs (90 to 107 atoms): 129 to 354 s each on 16 vCPUs (AMD EPYC, Intel Xeon).", "optB88-vdW single point on a slab, with a search for lower electronic states, 2 runs (90 to 107 atoms): 42 to 45 s each on 16 vCPUs (AMD EPYC, Intel Xeon).", "RPBE single point on a slab, with a search for lower electronic states, 2 runs (90 to 107 atoms): 39 to 111 s each on 16 vCPUs (AMD EPYC, Intel Xeon).", "rev-vdW-DF2 force constants of an adsorbate by finite differences in the DFT code, 3 runs (107 atoms): 623 to 1,183 s each on 16 vCPUs (AMD EPYC, Intel Xeon)."]}